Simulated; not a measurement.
{"property": "capture of carriers at a defect's level", "host": "wurtzite AlN", "formula": "AlN", "space_group": "P6_3mc", "defect": "Ca on a site of Al next to a vacancy of Al", "symbol": "Ca_Al–v_Al", "level": "(-1/-2)", "method": "Every value is calculated by DFT, and not measured, in our plane-wave PAW DFT code. Each is under its method's name: the screened hybrid HSE06; DD-r²SCAN, which is r²SCAN with a share of 1/ε∞ = 0.236 of unscreened exact exchange; the middle-range hybrid HISS; or plain r²SCAN, whose gap is too narrow. The cell has 160 sites, on r²SCAN's lattice, with one mean-value k-point and smooth cutoffs centred on 480 eV (HSE06 and HISS) and 510 eV (DD-r²SCAN and r²SCAN). Each charge's start came from a search of many sites, shapes and spins in r²SCAN and HSE06, on an earlier build. HSE06 relaxed those starts. To find two states that a downhill path joins, one charge's structure is then given the other charge and relaxed. Each method relaxed both states at those spins, and followed each along the line through the minima, with closed shells kept unpolarised. Lower electronic states were searched for at both minima's structures, and not at the other points. The points take a looser SCF tolerance than the default, which moved a test's energy by under 0.2 meV. Where the carrier leaves its orbital on the defect, the difference of the two curves is extended as a straight line. Levels have Kumagai and Oba's correction (Phys. Rev. B 89, 195205), and count from that method's own band edges. The ions beyond the cell are added, as a second vibration that a point charge displaces, to the relaxation energies, Huang–Rhys factors, light, barriers and cross-sections. Cross-sections follow Alkauskas, Yan and Van de Walle (Phys. Rev. B 90, 075202), on each method's anharmonic curves. All take HSE06's electron–phonon coupling with the bands within 26 meV of the edge, uncorrected for the cell's charge, and a point charge's Sommerfeld factor at HSE06's harmonic mean mass. That analysis is by our own code. There is no spin–orbit coupling, dispersion term, vibrational entropy or narrowing of the gap by vibrations.", "lab_check": {"result": "This kind missed most of the marks that were set before it was compared with measurements. Only its levels passed. The figures are HSE06's, mostly for Si, Ge and GaN, and no gate oxide or silicon nitride was checked.", "levels": "Passed in HSE06 and DD-r²SCAN, and missed in the other two. 55 of 57 were found, and missed by 0.13 eV on average (10% of the gap), and by up to 0.67. DD-r²SCAN's missed by 0.13, HISS's by 0.18 and r²SCAN's by 0.28. Differences within a host missed by 0.14 eV, which is 90% of their mean size, though those over 0.2 eV had the right sign in 93% of pairs. The only three in oxides (Ga₂O₃ and ZnO) were all about 0.4 eV too shallow (34 to 71% of their depth). HSE06's gaps of GaN and AlN are 8% too narrow, and the other hybrids' 5 to 16% too wide. Oxides' gaps may be further off.", "relaxation_energies": "Missed. 20 were too large by 0.17 eV on average (53% of the measured mean), as an offset and not a factor, and the other hybrids' were larger still. In GaN about 0.07 eV of that comes from how the measured ones are defined. Changes within a host were good to 28%, and those over 0.1 eV had the right sign in 96% of pairs. Ten phonon energies were 37% too low, largely as they leave out the ions beyond the cell.", "light": "Missed. All 16 energies were too low, by 0.45 eV on average (17%; DD-r²SCAN's missed by 12% and HISS's by 11%) and by up to 1.3 in ZnO, though changes over 0.2 eV within a host all had the right sign. Ten widths in GaN were within 11% on average, but their order was unreliable.", "cross_sections": "Missed badly. 30 of 44 got a value. The 16 that release under three times their relaxation energy were off by a median factor of 10, and by up to 10⁵. The other 14 were off by a median factor of about 6,000, and by up to 10¹⁰ or more, nearly all too low, as were all 7 at attractive centres.", "barriers": "Missed. The cross-sections' own had a value for only 11, which missed by 0.02 eV on average, or as much as their size. Of the 16 classical barriers on the curves, 8 were under 0.1 eV, and the rest were 0.12 to 2.3 eV. So a high barrier or a small cross-section here doesn't show that the real capture is slow."}, "known_error": "A random sample, of 69 levels of 25 defects, was repeated in HSE06 in a cell about twice as large, at one k-point. In gaps over 2 eV the levels moved by 0.3% of the gap on average, the relaxation energies by 1.5% of their mean and the barriers by 5% of theirs. In narrower gaps those were 1.3%, 7% and 27%, the last mostly in a few cases. Cross-sections typically moved under twofold, but at worst by over 10⁵ (in Ge). By the later, fuller set of those repeats, about one in nine distances between the minima, and one in seven Huang–Rhys factors, moved by 10% or more. Searching 26 crossings in all coordinates changed their barriers by about 20% of their mean, and lowered 5 by over 0.1 eV. In a small cell, VASP's HSE06 repeated 172 sums of the two relaxation energies to 0.3% of their mean in the wider gaps, and to 0.5% in the narrower. In one more it ended in another electronic state, and was 55% higher. A barrier that rests on an extended curve is rough. Searching 61 defects again, with three times the random moves, found a lower state at 7 of their 183 stable charges (4%).", "definitions": "Q is the mass-weighted distance along the straight line from the higher charge's minimum (x = 0) to the lower's (x = 1). A charge's relaxation energy is its energy at the other's structure above its own minimum. Its phonon energy is from the cell's curvature along Q about that minimum, and its Huang–Rhys factor counts the phonons in its relaxation. A barrier on the curves is the least classical energy at which the two states meet, with the carrier at its band's edge. Tunnelling or a crossing off the line can make a real activation energy far lower, and a repulsive centre's field adds to it. Marcus's is (released − λ)²/4λ, for the mean relaxation energy λ, where the two are within twofold. A capture is inverted if it releases more than the final charge's relaxation energy. Light's energies are vertical ones, between the level and that band's edge. They're given where they lie in the gap and both charges keep the carrier on the defect, and don't show that it glows. A width is at half height, for a Gaussian. It takes one vibration along the line for all those in the cell, and so is narrower than they would give wherever soft and stiff ones both take part. A cross-section is for direct capture by many phonons alone, into one final structure, and is the coefficient over √(3kT/m), with the density-of-states mass. It leaves out capture through excited or hydrogen-like states, other vibrations, Auger capture and light, so a real one can be far larger. The carrier is taken to be in its band, though many oxides trap holes by themselves. A host's atom between the sites, with an empty site beside it, has sometimes just swung aside by about 1 Å, with its bonds whole. A small v is a vacancy.", "notes_with_values_in_HSE06_unless_they_name_another_method": ["Some of these results are doubtful; see the notes after them."], "band_gap_eV": {"HSE06": 5.59, "DD-r²SCAN": 6.65, "HISS": 6.62, "r²SCAN": 4.91}, "level_above_valence_band_eV": {"HSE06": 2.1, "DD-r²SCAN": 2.67, "HISS": 2.63, "r²SCAN": 1.59}, "distance_between_the_minima_u½Å": {"HSE06": 1.36, "DD-r²SCAN": 1.37, "HISS": 1.37, "r²SCAN": 1.21}, "longest_move_of_an_atom_Å": {"HSE06": 0.12, "DD-r²SCAN": 0.12, "HISS": 0.13, "r²SCAN": 0.1}, "part_of_each_relaxation_energy_from_ions_beyond_the_cell_eV": 0.2, "states": [{"charge": -1, "net_spin_μB": 1, "structure_in_HSE06": "One Ca lies 0.33 Å from a 4-fold site of Al, with 4 N at 2.20 to 2.26 Å. A 4-fold site of Al is empty, 2.75 Å from the Ca. Of the host's other atoms, these have drawn together: Al–N from 3.08 to 2.07 Å."}, {"charge": -2, "net_spin_μB": 2, "structure_in_HSE06": "One Ca lies 0.39 Å from a 4-fold site of Al, with 4 N at 2.20 to 2.29 Å. A 4-fold site of Al is empty, 2.68 Å from the Ca. Of the host's other atoms, these have drawn together: Al–N from 3.08 to 2.01 Å."}], "electron_capture": {"reaction": "Ca_Al–v_Al(-1) + e⁻ → Ca_Al–v_Al(-2)", "centre": "repulsive", "energy_released_eV": {"HSE06": 3.49, "DD-r²SCAN": 3.98, "HISS": 3.99, "r²SCAN": 3.31}}, "hole_capture": {"reaction": "Ca_Al–v_Al(-2) + h⁺ → Ca_Al–v_Al(-1)", "centre": "attractive", "energy_released_eV": {"HSE06": 2.1, "DD-r²SCAN": 2.67, "HISS": 2.63, "r²SCAN": 1.59}}, "agreement_between_methods": {"the_level_lies": {"in the gap's lower half": "HSE06, DD-r²SCAN, HISS and r²SCAN"}}, "atoms_in_HSE06": {"bonds_and_near_distances_that_change_most_Å_from_-1_to_-2": ["N4–N3 3.550 → 3.452", "N4–N2 3.502 → 3.411", "Al2–N4 1.902 → 1.824", "N4–Al4 1.874 → 1.800", "Al3–N4 1.874 → 1.806", "N1–N3 3.473 → 3.535", "Al1–N1 2.072 → 2.009", "Al1–N9 2.190 → 2.251", "N8–Al2 1.895 → 1.935"], "shortest_distances_between_a_vacancy's_neighbours_Å": ["N–N 2.82 → 2.85 (3.07 in the perfect crystal)", "N–N 3.50 → 3.41 (3.07 in the perfect crystal)", "N–N 3.49 → 3.47 (3.11 in the perfect crystal)", "N–N 3.49 → 3.50 (3.07 in the perfect crystal)", "N–N 3.55 → 3.45 (3.11 in the perfect crystal)", "N–N 3.47 → 3.54 (3.11 in the perfect crystal)"], "columns": "atom | place at x = 0, in Å from the defect's middle | move to x = 1, in Å | moments at x = 0 and 1, in μB | Bader charges likewise", "nearest_atoms": ["Ca1 | 0.72 0.42 -1.09 | -0.04 -0.05 0.05 | 0.00 0.01 | 1.46 1.47", "N1 | 0.89 0.52 1.16 | 0.07 0.06 0.01 | -0.01 0.12 | -2.24 -2.28", "N2 | -0.74 -0.43 3.24 | 0.01 0.02 0.00 | -0.65 0.65 | -1.82 -1.83", "N3 | -2.50 0.60 0.40 | 0.01 0.00 0.00 | 0.70 0.70 | -1.78 -1.79", "N4 | -0.73 -2.48 0.40 | -0.01 0.11 0.05 | 0.71 0.05 | -1.77 -2.39", "N5 | -0.98 -0.57 -2.07 | -0.01 -0.02 -0.02 | 0.02 0.01 | -2.39 -2.40", "N6 | 2.54 -0.53 -2.03 | -0.01 0.00 0.01 | 0.00 0.00 | -2.40 -2.41", "N7 | 0.82 2.47 -2.03 | 0.00 -0.03 0.01 | 0.00 0.00 | -2.40 -2.41", "Al1 | 0.87 0.50 3.23 | 0.01 0.01 -0.05 | -0.01 0.02 | 2.50 2.50", "Al2 | -0.78 -2.28 -1.49 | -0.01 0.00 0.12 | 0.03 0.00 | 2.48 2.48", "Al3 | 0.88 -3.12 1.11 | -0.08 0.03 -0.04 | 0.03 0.00 | 2.48 2.48", "Al4 | -2.33 -3.14 1.10 | 0.08 0.03 -0.04 | 0.03 0.00 | 2.48 2.48", "N8 | 0.83 -3.12 -2.01 | 0.00 0.00 0.01 | 0.01 0.00 | -2.48 -2.49", "N9 | 0.83 0.47 5.42 | 0.00 0.00 0.01 | -0.04 0.05 | -2.43 -2.42"]}, "host_crystal": {"primitive_cell_Å": ["3.1071 0.0000 0.0000", "-1.5536 2.6908 0.0000", "0.0000 0.0000 4.9789"], "supercell_matrix": [[-4, 0, 0], [1, -2, 2], [2, 5, 0]], "nearest_image_Å": 12.4, "means_over_directions_in_r²SCAN": {"optical_permittivity": 4.24, "static_permittivity": 8.23, "mean_longitudinal_optical_phonon_meV": 113}, "masses_of_one_band_and_valley_in_HSE06": {"electron": {"density_of_states": 0.3, "harmonic_mean": 0.3}, "hole": {"density_of_states": 1.6, "harmonic_mean": 0.64}}}, "notes_on_the_results": {"notes_with_values_in_HSE06_unless_they_name_another_method": ["This Ca_Al–v_Al(-1) lies 0.39 eV above the lowest that was found at that charge, and so is metastable. The level between the two charges' lowest states is at 2.50 eV from the valence band's edge.", "Ca_Al–v_Al(-1) has opposed moments, and may be a broken-symmetry stand-in for its true spin state.", "In the search for starts this pair at -2 lay above its separated parts at every Fermi level, so there it isn't bound, and would last only while they can't move.", "In HSE06, DD-r²SCAN, HISS and r²SCAN the carrier couldn't be followed, since in HSE06 another atom's moment also reverses between the two states, so there are no curves."]}, "run_times": ["HSE06 relaxation and search for lower electronic states in our DFT code, 4 runs (159 atoms): 17 to 30 s each on one H100.", "HSE06 in our DFT code: both charges' relaxations, the points of both curves, and the searches for lower electronic states (159 atoms): 195 s on one H100.", "HSE06 relaxation of the perfect supercell, and band edges in the primitive cell, in our DFT code (160 atoms): 16 s on one H200.", "HSE06 electron–phonon couplings with the band edges in our DFT code (159 atoms): 59 s on one H100.", "DD-r²SCAN in our DFT code: both charges' relaxations, the points of both curves, and the searches for lower electronic states (159 atoms): 212 s on one H100.", "DD-r²SCAN relaxation of the perfect supercell, and band edges in the primitive cell, in our DFT code (160 atoms): 17 s on one H200.", "HISS in our DFT code: both charges' relaxations, the points of both curves, and the searches for lower electronic states (159 atoms): 205 s on one H100.", "HISS relaxation of the perfect supercell, and band edges in the primitive cell, in our DFT code (160 atoms): 34 s on one H200.", "r²SCAN in our DFT code: both charges' relaxations, the points of both curves, and the searches for lower electronic states (159 atoms): 671 s on 32 vCPUs (AMD EPYC 9755).", "r²SCAN relaxation of the perfect supercell, and band edges in the primitive cell, in our DFT code (160 atoms): 12 s on one H200."]}